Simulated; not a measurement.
{"series": "A molecule breaks one of a surface atom's bonds (the etchant: HCl; the proton's relay: none; the atom's end groups: F₂; the atom's bonds to the solid: 2; the kind of bond: one to the solid)", "what_changes": "the surface and its site", "about": "These values are gathered from the members' own records, and the series may have further members that aren't given here. A pair of members is compared in the methods that have both. The methods disagree on it if two put it in opposite orders, each by more than any stated margin, and it's otherwise too close to tell if one is within that margin. Signs are counted likewise. A percentage is null where the mean size is within the margin. Agreement between methods doesn't show that they're right.", "quantities": [{"quantity": "the adsorption energy, in eV", "methods_and_checks": ["Plane-wave PAW DFT on slabs in the DFT code, with no zero-point terms. A learned potential proposed the structures, r²SCAN+rVV10 converged them, and any other method is a single point on those. Where 17 saddles from the same search were set against experiments, mostly for small molecules on silicon and metals, r²SCAN+rVV10's energy from the gas was off by 0.38 eV on average (70% of their mean size), and too low in 16. Against seven measured activation energies of eliminations from silanes, halodisilanes and germanes in the gas, r²SCAN+rVV10 with zero-point terms was off by 0.18 eV on average (8%), and missed our mark on the changes between like reactions (0.28 eV off, or about 100% of their mean size). On those molecules ωB97M-V (7%) and CCSD(T) (5%) met our marks. The highest step of one atom's removal didn't predict the measured activation energies of eight whole etches of Si and SiO₂, and missed our mark. Three of those, all by halogens or their atoms, had a stage for which no path to a stable product was found, and the other five were off by 0.8 eV on average (about 80%). RPBE has no dispersion term, so can put a state that dispersion binds, as it does a large adsorbed molecule, far too high. The methods' agreement is therefore also counted without it. A value “on a cluster” is a hybrid's on the slab, corrected to the named method on a cluster that is cut from it, and so isn't independent of that hybrid's."], "members": [{"member": "amorphous SiO₂ with 4.1 OH per nm²; site 2; (*O)₂SiF₂; bond to *O (a back bond)", "note": "Its own record lists a doubt.", "r²SCAN+rVV10": -0.53, "CCSD(T) on a cluster": -0.43, "HSE06-D3(BJ)": -0.51, "rev-vdW-DF2": -0.49, "RPBE": -0.14, "ωB97M-V": -0.44}, {"member": "α-quartz SiO₂(0001) with 9.7 geminal silanols per nm²; site 1; (*O)₂SiF₂; bond to *O (a back bond)", "note": "Its own record lists a doubt. Its path starts with one bond already parted, for which no saddle was located.", "CCSD(T) on a cluster": -0.48, "HSE06-D3(BJ)": -0.52, "rev-vdW-DF2": -0.49, "RPBE": -0.17, "ωB97M-V": -0.48}]}, {"quantity": "the reaction energy, in eV", "methods_and_checks": ["Plane-wave PAW DFT on slabs in the DFT code, with no zero-point terms. A learned potential proposed the structures, r²SCAN+rVV10 converged them, and any other method is a single point on those. Where 17 saddles from the same search were set against experiments, mostly for small molecules on silicon and metals, r²SCAN+rVV10's energy from the gas was off by 0.38 eV on average (70% of their mean size), and too low in 16. Against seven measured activation energies of eliminations from silanes, halodisilanes and germanes in the gas, r²SCAN+rVV10 with zero-point terms was off by 0.18 eV on average (8%), and missed our mark on the changes between like reactions (0.28 eV off, or about 100% of their mean size). On those molecules ωB97M-V (7%) and CCSD(T) (5%) met our marks. The highest step of one atom's removal didn't predict the measured activation energies of eight whole etches of Si and SiO₂, and missed our mark. Three of those, all by halogens or their atoms, had a stage for which no path to a stable product was found, and the other five were off by 0.8 eV on average (about 80%). RPBE has no dispersion term, so can put a state that dispersion binds, as it does a large adsorbed molecule, far too high. The methods' agreement is therefore also counted without it. A value “on a cluster” is a hybrid's on the slab, corrected to the named method on a cluster that is cut from it, and so isn't independent of that hybrid's."], "members": [{"member": "amorphous SiO₂ with 4.1 OH per nm²; site 2; (*O)₂SiF₂; bond to *O (a back bond)", "note": "Its own record lists a doubt. It's to the lowest product found, which is at another bond or site than the path. The path's own is +0.26 eV in r²SCAN+rVV10.", "r²SCAN+rVV10": 0.02, "CCSD(T) on a cluster": 0.13, "HSE06-D3(BJ)": -0.04, "rev-vdW-DF2": -0.04, "RPBE": -0.09, "ωB97M-V": 0.04}, {"member": "α-quartz SiO₂(0001) with 9.7 geminal silanols per nm²; site 1; (*O)₂SiF₂; bond to *O (a back bond)", "note": "Its own record lists a doubt. It's to the lowest product found, which is at another bond or site than the path. The path's own is +0.66 eV in r²SCAN+rVV10.", "r²SCAN+rVV10": 0.14, "CCSD(T) on a cluster": 0.27, "HSE06-D3(BJ)": 0.21, "rev-vdW-DF2": 0.25, "RPBE": 0.7, "ωB97M-V": 0.18}], "agreement": {"margin": 0.03, "all methods but CCSD(T) on a cluster and RPBE": {"on_each_member's_sign": {"agree": 1, "disagree": 1}, "on_each_pair's_order": {"agree": 1, "disagree": 0}}, "all methods": {"on_each_member's_sign": {"agree": 1, "disagree": 1}, "on_each_pair's_order": {"agree": 1, "disagree": 0}}, "HSE06-D3(BJ) against r²SCAN+rVV10": {"on_each_member's_sign": {"agree": 1, "disagree": 0, "too_close_to_tell": 1}, "on_each_pair's_order": {"agree": 1, "disagree": 0}, "mean_difference": 0.005, "mean_absolute_difference_as_percent_of_the_mean_size": 81.2, "mean_absolute_difference_in_changes_between_members_as_percent_of_their_mean_size": 108.3}, "rev-vdW-DF2 against r²SCAN+rVV10": {"on_each_member's_sign": {"agree": 1, "disagree": 0, "too_close_to_tell": 1}, "on_each_pair's_order": {"agree": 1, "disagree": 0}, "mean_difference": 0.025, "mean_absolute_difference_as_percent_of_the_mean_size": 106.2, "mean_absolute_difference_in_changes_between_members_as_percent_of_their_mean_size": 141.7}, "ωB97M-V against r²SCAN+rVV10": {"on_each_member's_sign": {"agree": 1, "disagree": 0, "too_close_to_tell": 1}, "on_each_pair's_order": {"agree": 1, "disagree": 0}, "mean_difference": 0.03, "mean_absolute_difference_as_percent_of_the_mean_size": 37.5, "mean_absolute_difference_in_changes_between_members_as_percent_of_their_mean_size": 16.7}, "CCSD(T) on a cluster against r²SCAN+rVV10": {"on_each_member's_sign": {"agree": 1, "disagree": 0, "too_close_to_tell": 1}, "on_each_pair's_order": {"agree": 1, "disagree": 0}, "mean_difference": 0.12, "mean_absolute_difference_as_percent_of_the_mean_size": 150.0, "mean_absolute_difference_in_changes_between_members_as_percent_of_their_mean_size": 16.7}, "RPBE against r²SCAN+rVV10": {"on_each_member's_sign": {"agree": 1, "disagree": 0, "too_close_to_tell": 1}, "on_each_pair's_order": {"agree": 1, "disagree": 0}, "mean_difference": 0.225, "mean_absolute_difference_as_percent_of_the_mean_size": 418.8, "mean_absolute_difference_in_changes_between_members_as_percent_of_their_mean_size": 558.3}}}]}